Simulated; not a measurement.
{"formula": "Sb2Te2S", "space_group": "R-3m", "property": "quasiparticle band gap", "method": {"name": "G₀W₀ from HSE06, without phonons or spin–orbit coupling", "program": "dft", "known_error": "In our tests on six crystals whose gaps in r²SCAN are too narrow to start from, G₀W₀ from HSE06 without spin–orbit coupling was 0.1 to 0.5 eV wider than the measured gap."}, "notes": ["Spin–orbit coupling on Sb and Te can narrow the gap by tenths of an eV or more where their p or d states form a band edge, above all a degenerate one.", "The DFT code gives the quasiparticle levels, and our own scripts extrapolate them in plane waves and k-points and interpolate them onto a denser mesh of k-points."], "structure": {"cell": {"a": 4.156, "c": 30.055}, "sites": [["Sb", "6c", 0, 0, 0.3887], ["Te", "6c", 0, 0, 0.2199], ["S", "3a", 0, 0, 0]], "relaxed_in": "r²SCAN+rVV10", "starting_structure": "a calculated one from the Alexandria database"}, "values": {"band_gap_eV": 0.55, "gap_type": "direct", "valence_top_at": "Γ", "conduction_bottom_at": "Γ", "least_direct_gap_eV": 0.55, "numerical_error_eV": 0.06, "quasiparticle_weight_at_valence_top": 0.77, "quasiparticle_weight_at_conduction_bottom": 0.78, "gap_between_the_same_states_in_HSE06_eV": 0.46, "gap_between_the_same_states_with_bare_exchange_eV": 3.8, "band_gap_with_spin_orbit_eV": null}, "ground_state": {"method": "r²SCAN+rVV10", "program": "dft", "energy_above_hull_meV_per_atom": 2, "band_gap_eV": 0.28, "band_gap_with_spin_orbit_eV": 0.0, "magnetic_order": "none"}, "notes_on_the_results": {"notes": ["On 100 k-points, with the screening and the empty bands cut off at 100 eV, G₀W₀'s gap is an unconverged 0.45 eV. Extrapolating the mesh, from 50 and 100 points, changes that by 0.00 eV. Extrapolating the basis, by runs with harder PAW files and cutoffs of up to 260 eV on a coarser mesh, and by a remainder that is fitted to higher cutoffs in small cells, changes it by +0.10 eV. The numerical error is about ±0.06 eV, mostly from the basis.", "The gap with spin–orbit coupling isn't given as a value. The coupling leaves r²SCAN with little or no gap. Adding its shifts all the same would leave 0.27 eV, which may be far out."]}, "run_times": {"this_property": ["G₀W₀@HSE06 quasiparticle energies with their ground state, 2 runs (5 atoms, 374 bands, 100 eV screening cutoff): 12 s (4 k-points) and 54 s (50 k-points) on 4 vCPUs (AMD EPYC).", "G₀W₀@HSE06 quasiparticle energies with their ground state, 4 runs (5 atoms): from 10 s (4 k-points, 406 bands, 105 eV screening cutoff) to 27 s (100 k-points, 374 bands, 100 eV screening cutoff) on 16 vCPUs (AMD EPYC), summing to 78 s.", "r²SCAN+rVV10 single point with band energies (5 atoms, 169 k-points, bands at 16 k-points): 7 s on 4 vCPUs (AMD EPYC).", "r²SCAN single point, 2 runs (5 atoms): 6 s (100 k-points) and 8 s (338 k-points) on 4 vCPUs (AMD EPYC).", "r²SCAN single point with band energies, 3 runs (5 atoms, 169 k-points): from 6 s (bands at 3 k-points) to 7 s (bands at 88 k-points) on 4 vCPUs (AMD EPYC), summing to 19 s.", "r²SCAN+SOC single point with band energies (5 atoms, 100 k-points, with a search for the band edges over many further k-points): 8 s on 16 vCPUs (AMD EPYC).", "Together these used 30 vCPU-minutes."]}}